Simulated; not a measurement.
{"formula": "VSiTe3", "space_group": "P-1", "property": "one free layer's structure and bands, and the energy to peel it off the crystal", "method": {"name": "r²SCAN+rVV10, with HSE06 for the gap that is marked so", "program": "dft", "known_error": "Layers with moments or a Hubbard U are all but untested against measurement, and in our tests of r²SCAN+rVV10 on others its exfoliation energies lay within the wide scatter of measurements for three crystals and 35% under the one measurement for a fourth, the gaps of 11 monolayers were on average a fifth narrower than tunnelling spectra give on a substrate (which itself narrows them), and the ionisation energies of three dichalcogenides were within 0.15 eV of the usual values on a substrate, so that with the narrow gaps their affinities came out 0.4 to 0.6 eV too large, while wide-gap BN's ionisation energy was 1.5 eV too small. Those tests were all without HSE06."}, "notes": ["Here k is in the reciprocal vectors of the layer's cell.", "The layer's other figures leave out spin–orbit coupling.", "The free layer keeps the order of spins that it has within the crystal, and no other was tried.", "The shortest contact between the crystal's layers is Te–Te.", "The layer was relaxed with about 14 Å of vacuum between its images, keeping its symmetry, and wasn't tested for distortions or unstable vibrations. Its cell is converged to about 0.3% by its stress, with any steps made between relaxations in fixed cells.", "The space group and the ground state are the bulk crystal's, as are the sizes of the errors in the later notes, though their warnings about the method hold for the layer too.", "The remaining notes are on the crystal's structure and ground state.", "r²SCAN+rVV10 can give a metal moments that are too large, or that the real one lacks, and can choose the wrong order."], "caution": "Some of these results are doubtful; see the notes after them.", "structure": {"free_layer": {"layer_group_in_its_standard_setting": "c2/m11", "cell": {"a": 6.8, "b": 6.8, "gamma": 119.04}, "columns": ["element", "x", "y", "height_Å", "moment_within_its_sphere_μB"], "atoms": [["V", 0.1582, 0.8418, 0.0, 2.03], ["V", 0.8418, 0.1582, 0.0, 2.03], ["Si", 0.4977, 0.4977, -1.138, 0.03], ["Si", 0.5023, 0.5023, 1.138, 0.03], ["Te", 0.8517, 0.8517, -1.791, -0.07], ["Te", 0.1413, 0.5007, -1.718, -0.05], ["Te", 0.5007, 0.1413, -1.718, -0.05], ["Te", 0.4993, 0.8587, 1.718, -0.05], ["Te", 0.8587, 0.4993, 1.718, -0.05], ["Te", 0.1483, 0.1483, 1.791, -0.07]], "relaxed_in": "r²SCAN+rVV10"}, "bulk_crystal": {"cell": {"a": 6.815, "b": 6.821, "c": 7.806, "alpha": 64.31, "beta": 64.74, "gamma": 61.28}, "sites": [["V", "2i", 0.1554, 0.154, 0.0022], ["Si", "2i", 0.4419, 0.4454, 0.1684], ["Te", "2i", 0.0584, 0.4156, 0.2503], ["Te", "2i", 0.2373, 0.9394, 0.7358], ["Te", "2i", 0.4198, 0.7732, 0.25]], "relaxed_in": "r²SCAN+rVV10", "starting_structure": "a calculated one from the Alexandria database"}}, "values": {"exfoliation_energy_meV_per_Å2": 19.7, "exfoliation_energy_meV_per_atom": 80, "layer_band_gap_eV": 0.12, "layer_gap_is_direct": null, "layer_least_direct_gap_within_one_spin_eV": 0.15, "layer_least_direct_gap_at": "Γ", "layer_band_gap_hse06_eV": 0.91, "layer_band_gap_with_spin_orbit_eV": 0.0, "layer_ionisation_energy_eV": 5.32, "layer_electron_affinity_eV": 5.2, "layer_magnetic_order": "ferromagnetic", "layer_net_moment_μB_per_formula_unit": 2.0, "layer_thickness_between_outermost_nuclei_Å": 3.58, "layer_strain_when_freed_percent": {"least": -0.7, "greatest": -0.1}, "layer_spacing_in_the_crystal_Å": 6.76, "shortest_contact_between_layers_Å": 3.94}, "ground_state": {"method": "r²SCAN+rVV10", "program": "dft", "energy_above_hull_meV_per_atom": 25, "magnetic_order": "ferromagnetic", "kind_of_order_is_decided_in_this_method": false}, "notes_on_the_results": {"notes": ["The layer's gap comes out indirect, with its valence top at Γ and its conduction bottom at a point near k = (0.6, −0.4), but by under 0.1 eV, too little for the method to settle.", "In HSE06, by the DFT code, at the same positions and without spin–orbit coupling, the layer's gap is 0.91 eV. The crystal's gap in HSE06 is 0.61 eV.", "In the DFT code's r²SCAN+rVV10, the layer's gap is none, or under 0.05 eV, with spin–orbit coupling and 0.12 eV without. The run with the coupling was started with the spins along the layer's normal. The coupling may have inverted the bands, which wasn't tested.", "r²SCAN can give a metal moments that the real one lacks, so the layer's may be false, and so may the gap that it has with them.", "The remaining notes are on the crystal's structure and ground state.", "The crystal's relaxation began in space group R-3 with 10 atoms in the primitive cell, and didn't keep that symmetry.", "The magnetic order is undecided, since the lowest states are too close to rank with confidence."]}, "run_times": {"this_property": ["r²SCAN+rVV10 single point, 11 runs (spin-polarised): from 11 s (10 atoms, 25 k-points, cell with vacuum) to 3.5 min (20 atoms, 400 k-points) on 16 vCPUs (AMD EPYC), summing to 29 min.", "r²SCAN+rVV10 relaxation in a fixed cell, 5 runs (20 atoms, 40 k-points, spin-polarised, cell with vacuum): from 93 s to 2.1 min (both of those: 4 steps) on 16 vCPUs (AMD EPYC), summing to 9.1 min.", "r²SCAN+rVV10 single point with band energies, 5 runs (10 atoms, spin-polarised, cell with vacuum): from 17 s (24 k-points, bands at 16 k-points) to 46 s (25 k-points, bands at 83 k-points) on 16 vCPUs (AMD EPYC), summing to 2.8 min.", "HSE06 single point with band energies, 3 runs (10 atoms, 12 k-points, bands at 6 k-points, spin-polarised, cell with vacuum): 44 to 49 s each on 32 vCPUs (AMD EPYC), summing to 2.4 min.", "HSE06 single point with band energies, 3 runs (10 atoms, 60 k-points, spin-polarised): from 82 s (bands at 12 k-points) to 99 s (bands at 7 k-points) on 16 vCPUs (AMD EPYC), summing to 4.5 min.", "PBEsol+U single point, 4 runs (10 atoms, spin-polarised): from 7 s (12 k-points) to 16 s (9 k-points, cell with vacuum) on 4 vCPUs (AMD EPYC), summing to 44 s.", "PBEsol+U search for the lowest filling of the orbitals, 2 runs (10 atoms, spin-polarised, light settings): 26 s (12 k-points) and 97 s (9 k-points, cell with vacuum) on 4 vCPUs (AMD EPYC).", "r²SCAN+rVV10+SOC single point with band energies (10 atoms, 24 k-points, bands at 16 k-points, cell with vacuum): 36 s on 16 vCPUs (AMD EPYC).", "Together these used 14 vCPU-hours."]}}